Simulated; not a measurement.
{"formula": "NiPd4Pt", "space_group": "P2/m", "property": "electric field gradients and quadrupole couplings", "method": {"name": "r²SCAN", "program": "our DFT code", "known_error": "These runs use our DFT code's usual PAW data, as the ground state did."}, "notes": ["The gradients are for atoms at rest. Vzz is the tensor's principal value of largest size. A coupling is the size of eQVzz/h, for the isotope's tabulated quadrupole moment Q (Stone, IAEA, INDC(NDS)-0833, 2021). A site's number counts its element's sites in the structure's order.", "Spin–orbit coupling is left out, which can move the gradients at and beside Pt. In our tests it moved some heavy elements' by next to nothing, and Bi's in Bi₂Se₃ by over half.", "We haven't compared a gradient at Pt with measurement, so the known error doesn't cover it.", "The gradients are those of the magnetic state, whose order, uneven filling of the orbitals or slight distortion can give a site a gradient or an asymmetry that the structure's symmetry forbids. Where it makes a site's atoms differ, the largest is given. An NQR line leaves out the hyperfine field of that order, which would split it.", "The remaining notes are on the crystal's structure and ground state.", "r²SCAN can give a metal moments that are too large, or that the real one lacks, and can choose the wrong order."], "caution": "Some of these results are doubtful; see the notes after them.", "values": {"sites": {"Ni": {"Vzz_1e21_V_per_m2": 2.24, "asymmetry": 0.92, "isotope": "61Ni", "quadrupole_coupling_size_MHz": 8.77, "highest_NQR_line_MHz": 4.96}, "Pd1": {"Vzz_1e21_V_per_m2": 1.2, "asymmetry": 0.34, "isotope": "105Pd", "quadrupole_coupling_size_MHz": 19.1, "highest_NQR_line_MHz": 5.61}, "Pd2": {"Vzz_1e21_V_per_m2": 2.29, "asymmetry": 0.59, "isotope": "105Pd", "quadrupole_coupling_size_MHz": 36.6, "highest_NQR_line_MHz": 10.4}, "Pt": {"Vzz_1e21_V_per_m2": 1.48, "asymmetry": 0.5, "Vzz_axis": "at 58° to its shortest bond (to Pd)"}}}, "structure": {"cell": {"a": 4.739, "b": 2.751, "c": 6.659, "beta": 90.49}, "sites": [["Ni", "1a", 0, 0, 0], ["Pd", "2m", 0.3318, 0, 0.6692], ["Pd", "2n", 0.1611, 0.5, 0.3235], ["Pt", "1e", 0.5, 0.5, 0]], "relaxed_in": "r²SCAN", "starting_structure": "a calculated one from the Alexandria database"}, "ground_state": {"method": "r²SCAN", "program": "our DFT code", "energy_above_hull_meV_per_atom": 26, "magnetic_order": "ferromagnetic"}, "notes_on_the_results": {"notes": ["At Pt, a coarser mesh of k-points changes the gradient by 19%.", "By Löwdin's projections in our DFT code, Pt's d orbitals hold 9.02 electrons, and dxy + dx²−y² − (dxz + dyz)/2 − dz² is −0.11, with z along the axis of Vzz. These counts move charge from anions to cations, so they compare only between sites with like neighbours, and to about 0.03 electron. A positive imbalance makes Vzz more positive, but uneven p orbitals, which aren't counted, often outweigh it.", "The gradient at Pd1, Pd2 and Pt is what is left of large parts that cancel. In our repeats of gradients over 0.3 × 10²¹ V/m² that passed our other checks, our DFT code's and VASP's sizes differed by over a quarter at 3 of 36 sites of Pd.", "The gradient at Ni is less sure than the known error says. In our repeats of gradients over 0.3 × 10²¹ V/m² that passed our other checks, our DFT code's and VASP's sizes differed by over a quarter at 17 of 48 sites of Ni, against 4% of the sites of most other elements.", "At Ni, Pd1 and Pd2, a coarser mesh of k-points may change the gradient by up to a quarter, or by 0.04 × 10²¹ V/m² where it is small.", "Where the asymmetry is near 1, Vzz's sign and axis say little."]}, "run_times": {"this_property": ["Our DFT code, r²SCAN single point with electric field gradients (6 atoms, 4,536 k-points, spin-polarised): 4.2 min on 16 vCPUs (Intel Xeon).", "Our DFT code, r²SCAN single point with electric field gradients on a coarser k-mesh as a check (6 atoms, 2,100 k-points, spin-polarised): 2.2 min on 16 vCPUs (Intel Xeon).", "Our DFT code, r²SCAN single point (6 atoms, 1,008 k-points, spin-polarised): 8.6 min on 16 vCPUs (Intel Xeon).", "Together these used 4.0 vCPU-hours."]}}